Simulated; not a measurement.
{"series": "Knocking atoms off a rearranged form of bare monoclinic HfO₂(001), then modified (O replaced by 2 Cl: 6 in the cell, or 5.7 per nm²), along the normal", "what_changes": "the kicked atoms", "about": "These values are gathered from the members' own records, and the series may have further members that aren't given here. A pair of members is compared in the methods that have both. The methods disagree on it if two put it in opposite orders, each by more than any stated margin, and it's otherwise too close to tell if one is within that margin. Signs are counted likewise. A percentage is null where the mean size is within the margin. Agreement between methods doesn't show that they're right.", "quantities": [{"quantity": "the least kick that takes it off, in eV", "methods_and_checks": ["Molecular dynamics in r²SCAN in VASP, on few k-points, with each threshold found to within 3%. Where surfaces are compared, each has one site, chosen for its few bonds to the host, and beside a foreign atom if any is. It needn't be the easiest site. A group's atoms all get the same velocity, and the threshold for a recoil of just one of them could be quite different. A sample was searched again in other functionals. Three thresholds in r²SCAN were checked against electron-beam damage. A threshold's largest part is the energy to free an atom, which was checked by 24 elements' cohesive energies, without zero-point or spin–orbit terms. In r²SCAN those are a mean of 0.36 eV (6%) off, and the differences between elements 0.51 eV (25%), of which 94% have the right sign. The three thresholds meet the marks that were set beforehand, and those differences miss theirs, of 20%. Neither check has a surface of this sort, so it's unchecked."], "members": [{"member": "HfCl from atom 79, with 5 bonds to Cl and O", "note": "HfCl₂O leaves. Its own record lists doubts.", "r²SCAN": 10.2}, {"member": "HfCl₂ from atom 85, with 3 bonds to Cl and O", "note": "HfCl₄ leaves. Its own record lists doubts.", "r²SCAN": 3.91}, {"member": "HfCl₄ from atom 79, with 5 bonds to Hf and O", "note": "Its own record lists doubts.", "r²SCAN": 6.54}, {"member": "HfCl₄ from atom 85, with 3 bonds to Hf and O", "note": "Its own record lists doubts.", "r²SCAN": 3.38}]}, {"quantity": "the frozen removal energy, in eV", "methods_and_checks": ["In VASP, on few k-points. The energy to take the kicked atoms far away with every atom frozen, theirs and the slab's, as single points on the r²SCAN structure. The slab and the free atoms are each neutral, and each the lowest that a few starting spins led to. The other methods start from r²SCAN's electronic states, and only rVV10 has long-range dispersion. Nothing relaxes, so it's more than a desorption energy. It can't be measured."], "members": [{"member": "HfCl from atom 79, with 5 bonds to Cl and O", "note": "Its own record lists doubts.", "r²SCAN": 17.61, "r²SCAN+rVV10": 17.94, "PBEsol": 17.39, "RPBE": 15.64, "HSE06": 17.64}, {"member": "HfCl₂ from atom 85, with 3 bonds to Cl and O", "note": "Its own record lists doubts.", "r²SCAN": 11.51, "r²SCAN+rVV10": 11.9, "PBEsol": 11.29, "RPBE": 9.94, "HSE06": 11.58}, {"member": "HfCl₄ from atom 79, with 5 bonds to Hf and O", "note": "Its own record lists doubts.", "r²SCAN": 8.6, "r²SCAN+rVV10": 9.34, "PBEsol": 8.26, "RPBE": 6.07, "HSE06": 8.29}, {"member": "HfCl₄ from atom 85, with 3 bonds to Hf and O", "note": "Its own record lists doubts.", "r²SCAN": 4.13, "r²SCAN+rVV10": 4.81, "PBEsol": 3.91, "RPBE": 2.4, "HSE06": 3.76}], "agreement": {"margin": 0.1, "all methods": {"on_each_member's_sign": {"agree": 4, "disagree": 0}, "on_each_pair's_order": {"agree": 6, "disagree": 0}}, "r²SCAN+rVV10 against r²SCAN": {"on_each_member's_sign": {"agree": 4, "disagree": 0}, "on_each_pair's_order": {"agree": 6, "disagree": 0}, "mean_difference": 0.535, "mean_absolute_difference_as_percent_of_the_mean_size": 5.1, "mean_absolute_difference_in_changes_between_members_as_percent_of_their_mean_size": 3.5}, "PBEsol against r²SCAN": {"on_each_member's_sign": {"agree": 4, "disagree": 0}, "on_each_pair's_order": {"agree": 6, "disagree": 0}, "mean_difference": -0.25, "mean_absolute_difference_as_percent_of_the_mean_size": 2.4, "mean_absolute_difference_in_changes_between_members_as_percent_of_their_mean_size": 0.8}, "RPBE against r²SCAN": {"on_each_member's_sign": {"agree": 4, "disagree": 0}, "on_each_pair's_order": {"agree": 6, "disagree": 0}, "mean_difference": -1.95, "mean_absolute_difference_as_percent_of_the_mean_size": 18.6, "mean_absolute_difference_in_changes_between_members_as_percent_of_their_mean_size": 7.2}, "HSE06 against r²SCAN": {"on_each_member's_sign": {"agree": 4, "disagree": 0}, "on_each_pair's_order": {"agree": 6, "disagree": 0}, "mean_difference": -0.145, "mean_absolute_difference_as_percent_of_the_mean_size": 1.9, "mean_absolute_difference_in_changes_between_members_as_percent_of_their_mean_size": 3.8}}}]}